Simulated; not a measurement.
{"formula": "Zr5Co6Zn", "space_group": "Immm", "property": "orbital make-up of the electronic states", "method": {"name": "r²SCAN, with Löwdin's projections of the states", "program": "our DFT code", "known_error": "In our tests on 61 crystals, our DFT code and VASP agreed within 0.05 eV on a centre and 1 point on a share nine times in ten, but another choice of orbitals often changes a share by 10 to 60% of itself, and typically moves a centre by 0.1 eV, or by 0.3 for an early metal's d and 0.7 for a metal's p."}, "notes": ["Our DFT code projects the states on free atoms' orbitals, made orthogonal by Löwdin's method, and our own script averages over energy, so counts and shares are approximate.", "A shell's centre is the mean energy of the middle 80% of its filled states, over all its element's atoms, and its marks are the means around their 10% and 90% points. Its count includes its share of the bonds, so a formally empty shell has one too.", "In our tests against measurement (in arXiv:1505.05245 and arXiv:2007.11150), r²SCAN put the d states of Zn and Cd 1.6 to 3.2 eV too high.", "Energies are from the Fermi level, and states are counted down to −12 eV, or −17 for Zr 4d and Zn 3d. A shell may have gaps between its marks, so its centre is a mean and needn't be a level. Weight in a distant band can pull a mark far out, and the centre too.", "Densities of states are of both spins, and are converged to about 5%, except beside narrow peaks and in dips. Those at the Fermi level are averaged over about 0.1 eV, so beside a steep edge they take in its tail.", "The rest of the states lies in shells that aren't named, such as most elements' outer s, or in no orbital, as between the atoms. Most metals' empty p shells aren't projected on, so their neighbours' counts and shares take in part of that weight.", "The remaining notes are on the crystal's structure and ground state.", "r²SCAN puts the magnetic metals Cr, Fe and Co too low in energy beside many of their compounds, so one that has been made can seem unstable, most of all where that element is among its competing phases.", "r²SCAN can give a metal moments that are too large, or that the real one lacks, and can choose the wrong order."], "structure": {"cell": {"a": 4.445, "b": 6.33, "c": 13.362}, "sites": [["Zr", "2a", 0, 0, 0], ["Zr", "4i", 0, 0, 0.346], ["Zr", "4j", 0.5, 0, 0.1704], ["Co", "4h", 0, 0.2639, 0.5], ["Co", "8l", 0, 0.2455, 0.1689], ["Zn", "2d", 0.5, 0, 0.5]], "relaxed_in": "r²SCAN", "starting_structure": "a guess, made by putting other elements into a known structure and scaling its cell"}, "values": {"filled_shells": {"Zr 4d": {"electrons_per_atom": 3.2, "centre_eV": -2.46, "lower_mark_eV": -4.2, "upper_mark_eV": -0.7}, "Co 3d": {"electrons_per_atom": 7.8, "centre_eV": -2.2, "lower_mark_eV": -3.5, "upper_mark_eV": -1.0}, "Zn 3d": {"electrons_per_atom": 10.0, "centre_eV": -6.98, "lower_mark_eV": -7.0, "upper_mark_eV": -6.9}}, "states_at_the_fermi_level_per_eV_per_atom": 0.38, "mean_states_per_eV_per_atom_in_ranges_from_the_fermi_level": {"−1.5 to 0 eV": 0.97, "−0.3 to 0 eV": 0.41, "0 to 0.3 eV": 0.4, "0 to 1.5 eV": 0.78}, "shares_at_the_fermi_level_percent": {"Zr 4d": 49, "Co 3d": 22, "the rest": 29}, "states_at_the_fermi_level_per_eV_per_atom_of_its_element": {"Zr 4d": 0.45, "Co 3d": 0.17, "Zn 3d": 0.006}}, "ground_state": {"method": "r²SCAN", "program": "our DFT code", "energy_above_hull_meV_per_atom": 30, "magnetic_order": "ferromagnetic"}, "notes_on_the_results": {"notes": ["Within 1.5 eV of the Fermi level the density of states, per eV and atom and averaged over about 0.1 eV, is highest (1.84) at +1.30 eV. Within 1.5 eV of the Fermi level it is lowest (0.38) at the Fermi level."]}, "run_times": {"this_property": ["Our DFT code, r²SCAN single point with density of states (12 atoms, 9×9×9 k-mesh, 16×16×16 k-mesh for the density of states, spin-polarised): 2.8 min on 16 vCPUs (AMD EPYC)."]}}